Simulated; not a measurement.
{"formula": "GdNiSn", "space_group": "Pnma", "property": "Mössbauer parameters", "of": {"nucleus": "119Sn"}, "method": {"name": "r²SCAN", "program": "dft", "known_error": "In our tests its isomer shifts missed 27 measured ones by 0.12 mm/s on average, and its splittings were typically a quarter off, and too large for tin(II)."}, "notes": ["The parameters are for atoms at rest. Velocities are for the γ ray of 23.87 keV. The splitting has the sign of eQVzz, for the excited level's tabulated quadrupole moment Q of −132 mb (Stone, IAEA, INDC(NDS)-0833, 2021).", "The hyperfine field rests on the calculated magnetic order, leaves out its orbital and dipolar parts, and isn't given as a value. At Sb in Pd₂MnSb it was 15% too large (Phys. Rev. C 13, OSTI 7362589).", "The isomer shift is against CaSnO₃ or SnO₂, from the density at the nucleus by a straight line that is fitted to the measured shifts of 27 sites. How well it ranks similar crystals hasn't been tested.", "Spin–orbit coupling is left out, which can move the gradients at and beside Gd and Sn. In our tests it moved some heavy elements' by next to nothing, and Bi's in Bi₂Se₃ by over half.", "The gradients are those of the magnetic state, whose order, uneven filling of the orbitals or slight distortion can give a site a gradient or an asymmetry that the structure's symmetry forbids.", "A range runs over a site's atoms, which the magnetic state makes differ.", "The remaining notes are on the crystal's structure and ground state.", "r²SCAN can choose the wrong magnetic order in a metal."], "caution": "The crystal's structure or ground state is in some doubt; see the notes after the results.", "structure": {"cell": {"a": 7.243, "b": 4.476, "c": 7.641}, "sites": [["Gd", "4c", -0.0157, 0.25, 0.1994], ["Ni", "4c", 0.1975, 0.25, 0.5856], ["Sn", "4c", 0.3137, 0.25, 0.9129]], "relaxed_in": "r²SCAN", "starting_structure": "a measured one from the Crystallography Open Database"}, "values": {"sites": {"Sn": {"isomer_shift_mm_per_s": 1.68, "quadrupole_splitting_mm_per_s": {"from": -0.79, "to": -0.76}, "Vzz_1e21_V_per_m2": {"from": 9.17, "to": 9.52}, "asymmetry": {"from": 0.03, "to": 0.08}, "contact_hyperfine_field_T": null}}}, "ground_state": {"method": "r²SCAN", "program": "dft", "energy_above_hull_meV_per_atom": 0, "magnetic_order": "antiferromagnetic"}, "notes_on_the_results": {"notes": ["At Sn the calculation gives a contact hyperfine field of size 6.0 to 12.0 T.", "By Löwdin's projections, Sn's valence shell holds 1.36 s and 3.20 p electrons, of which the p orbital along the axis of Vzz holds 1.02 electrons, and the two across it 1.09 each on average. These counts move charge from anions to cations, so they compare only between sites with like neighbours, and to about 0.03 electron. In our tests an imbalance of under 0.2 electron followed the gradient poorly. In a few test crystals an s electron was worth about +3.6 mm/s of shift, and a p electron −0.4.", "The remaining notes are on the crystal's structure and ground state.", "Learned potentials relaxed some other structures of this formula and put them higher, and DFT didn't calculate them, so one may still be lower."]}, "run_times": {"this_property": ["r²SCAN single point with electric field gradients, 2 runs (24 atoms, spin-polarised): 2.0 min (192 k-points) and 4.4 min (360 k-points) on 16 vCPUs (AMD EPYC).", "r²SCAN single point (24 atoms, 192 k-points, spin-polarised): 2.8 min on 16 vCPUs (AMD EPYC).", "Together these used 2.5 vCPU-hours."]}}